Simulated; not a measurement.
{"material": "amorphous La₀.₈B₀.₂O₁.₅ on 4H-SiC", "family": "amorphous insulators on GaN and silicon carbide", "design": {"channel": "4H-SiC", "host": "La", "guest": "B", "share": 0.2, "nitrogen": 0}, "what": "one cell of amorphous La₀.₈B₀.₂O₁.₅", "formula": "La32B8O60", "method": "Quenched from the melt with the learned potential PET-MAD, which also gave the vibrations, and relaxed with its cell in r²SCAN (our DFT code). The gap with vibrations is from one snapshot, so its difference from the gap at rest is noisy. A gap is at Γ. It passes over one filled level for every 20 anions, and up to as many empty ones that are spread over fewer than ten atoms. The optical permittivity is from r²SCAN in VASP.", "check_against_measurements": {"summary": "Barriers for holes were compared with 18 photoemission values from three groups, mostly of simple oxides on GaN. A change of insulator within one group's values was 0.63 eV off, against 1.03 eV for predicting no change, but among the metal oxides alone it was hardly better than predicting no change. Barriers for electrons failed the same check (1.6 eV off, no better than no change), and oxynitrides, the interface's own dipole and the other properties are unchecked.", "properties": {"barrier for holes": {"bar": "missed, with an error in a change of 0.63 eV, where 0.5 was allowed and predicting no change gives 1.03", "least_change_taken_as_resolved": "0.65 eV"}}, "failed": {"barrier for electrons": "an error in a change of 1.63 eV, against a bar of 0.50 and 1.60 for predicting no change"}}, "caveats": ["The hybrid's gaps of these glasses can miss those of real films by about 2 eV either way. Silica's is 9.9 eV against a measured 8.9 (Afanas'ev and Stesmans, 2000), and MgO's barriers on GaN are 2.3 eV for holes and 0.1 for electrons, against a measured 1.2 and 2.8 (Supardan and colleagues, 2019)."], "caution": "Some of these results are doubtful; see the notes after them.", "quench_ps": 13.8, "partly_crystallised": false, "density_g_cm3": 5.573, "optical_permittivity_zz": 3.85, "gap_ev": {"r2scan": 3.946, "hse06": 4.977, "dielectric_dependent_pbe0": 5.804, "dielectric_dependent_pbe0_with_vibrations": 5.695}, "cations": {"B": {"anions_around": 3.0, "median_bond_angstrom": 1.378}, "La": {"anions_around": 6.594, "median_bond_angstrom": 2.473}}, "largest_force_left_ev_angstrom": 0.039, "structure_from_learned_potential": {"lattice_angstrom": [[11.727, 0.0, 0.0], [0.0, 11.727, 0.0], [0.0, 0.0, 11.727]], "sites_fractional": [["O", 0.1058, 0.0761, 0.9965], ["La", 0.2994, 0.6173, 0.5379], ["O", 0.3536, 0.6907, 0.3579], ["O", 0.3708, 0.437, 0.4792], ["La", 0.0184, 0.516, 0.6193], ["La", 0.4952, 0.8361, 0.4197], ["O", 0.9724, 0.9221, 0.6424], ["La", 0.9177, 0.5558, 0.0012], ["O", 0.3233, 0.1554, 0.4867], ["O", 0.9425, 0.4448, 0.7907], ["La", 0.1674, 0.8697, 0.6913], ["O", 0.5303, 0.6669, 0.1855], ["La", 0.4806, 0.07, 0.1555], ["O", 0.7435, 0.129, 0.4206], ["O", 0.4003, 0.9382, 0.2842], ["B", 0.4041, 0.934, 0.6326], ["La", 0.0355, 0.7289, 0.3319], ["La", 0.3461, 0.7778, 0.1623], ["O", 0.5187, 0.2075, 0.3305], ["La", 0.5052, 0.54, 0.3439], ["O", 0.8461, 0.386, 0.5413], ["O", 0.2324, 0.1325, 0.2478], ["La", 0.2309, 0.6301, 0.8526], ["B", 0.3026, 0.2951, 0.0302], ["O", 0.3282, 0.8812, 0.5571], ["O", 0.398, 0.4442, 0.2126], ["O", 0.1315, 0.5338, 0.4357], ["O", 0.0284, 0.5772, 0.1887], ["O", 0.1803, 0.8442, 0.8879], ["La", 0.3352, 0.2836, 0.3269], ["La", 0.7012, 0.2559, 0.2651], ["O", 0.8933, 0.8558, 0.4648], ["B", 0.7467, 0.4425, 0.5116], ["O", 0.0931, 0.8624, 0.4905], ["O", 0.7023, 0.2091, 0.8411], ["O", 0.8248, 0.3407, 0.1105], ["O", 0.7516, 0.4475, 0.9529], ["O", 0.5367, 0.6649, 0.51], ["O", 0.6249, 0.3355, 0.0683], ["La", 0.5102, 0.5287, 0.0236], ["La", 0.4971, 0.2576, 0.8736], ["La", 0.76, 0.3805, 0.7579], ["B", 0.9837, 0.8839, 0.5324], ["O", 0.7798, 0.5779, 0.1627], ["O", 0.3717, 0.6587, 0.7188], ["O", 0.488, 0.2442, 0.6729], ["La", 0.8424, 0.8517, 0.8014], ["O", 0.511, 0.9598, 0.5919], ["La", 0.2083, 0.4994, 0.1415], ["La", 0.2193, 0.999, 0.3821], ["O", 0.9026, 0.8101, 0.2093], ["O", 0.9013, 0.2772, 0.3191], ["O", 0.7012, 0.4379, 0.4024], ["O", 0.5576, 0.4451, 0.8262], ["O", 0.7541, 0.1816, 0.6507], ["O", 0.1891, 0.4511, 0.7196], ["O", 0.717, 0.0181, 0.7754], ["La", 0.281, 0.0334, 0.9178], ["B", 0.7341, 0.3747, 0.0431], ["O", 0.0958, 0.3462, 0.5073], ["O", 0.1582, 0.8412, 0.2167], ["O", 0.7221, 0.8889, 0.9797], ["B", 0.1238, 0.4167, 0.4164], ["O", 0.0184, 0.0733, 0.3718], ["O", 0.2557, 0.2017, 0.8048], ["La", 0.8913, 0.4744, 0.2924], ["O", 0.1293, 0.6828, 0.6687], ["B", 0.7251, 0.1313, 0.7521], ["La", 0.299, 0.2953, 0.6277], ["O", 0.3716, 0.9526, 0.7439], ["La", 0.5647, 0.1461, 0.5275], ["O", 0.6795, 0.0736, 0.1822], ["O", 0.9463, 0.9988, 0.9001], ["O", 0.111, 0.5114, 0.9647], ["La", 0.7637, 0.0859, 0.9983], ["O", 0.9048, 0.6073, 0.4473], ["O", 0.4067, 0.9173, 0.0312], ["La", 0.8282, 0.9774, 0.3039], ["O", 0.9607, 0.2, 0.9219], ["La", 0.7483, 0.7095, 0.5009], ["O", 0.5667, 0.6928, 0.9194], ["O", 0.3628, 0.1949, 0.04], ["O", 0.138, 0.3741, 0.308], ["O", 0.3243, 0.6259, 0.0322], ["O", 0.1924, 0.3057, 0.0716], ["La", 0.5494, 0.8939, 0.8823], ["La", 0.9174, 0.1958, 0.497], ["La", 0.0475, 0.1877, 0.1957], ["La", 0.7087, 0.7523, 0.1418], ["O", 0.724, 0.7423, 0.6917], ["B", 0.0048, 0.0945, 0.9362], ["O", 0.5528, 0.0778, 0.9619], ["O", 0.6972, 0.5056, 0.597], ["O", 0.68, 0.8254, 0.3395], ["O", 0.9192, 0.0438, 0.137], ["La", 0.109, 0.3358, 0.8692], ["La", 0.5618, 0.6153, 0.7258], ["O", 0.9257, 0.7385, 0.9449], ["La", 0.0249, 0.8775, 0.059], ["O", 0.3491, 0.3853, 0.9713]]}, "structure_after_r2scan": {"lattice_angstrom": [[11.768, 0.0, -0.002], [0.0, 12.141, 0.063], [-0.002, 0.063, 11.453]], "sites_fractional": [["O", 0.1001, 0.079, 0.0045], ["La", 0.2956, 0.5988, 0.5241], ["O", 0.345, 0.6855, 0.3534], ["O", 0.3692, 0.4294, 0.4753], ["La", 0.0149, 0.5085, 0.6144], ["La", 0.49, 0.8289, 0.4223], ["O", 0.9944, 0.8985, 0.6551], ["La", 0.9196, 0.5658, 0.9946], ["O", 0.3122, 0.1559, 0.4846], ["O", 0.9375, 0.437, 0.7882], ["La", 0.1882, 0.8307, 0.7008], ["O", 0.5326, 0.6683, 0.1868], ["La", 0.4739, 0.0645, 0.1557], ["O", 0.7501, 0.1279, 0.4254], ["O", 0.3988, 0.9299, 0.2841], ["B", 0.4054, 0.9422, 0.6323], ["La", 0.0367, 0.727, 0.3276], ["La", 0.3442, 0.7763, 0.1521], ["O", 0.5245, 0.2099, 0.3437], ["La", 0.5098, 0.5367, 0.3399], ["O", 0.8414, 0.3888, 0.5385], ["O", 0.2414, 0.1255, 0.2436], ["La", 0.2528, 0.573, 0.8401], ["B", 0.3011, 0.2999, 0.0261], ["O", 0.3286, 0.8987, 0.5539], ["O", 0.4006, 0.4428, 0.2083], ["O", 0.129, 0.5191, 0.4277], ["O", 0.0281, 0.5759, 0.186], ["O", 0.174, 0.8732, 0.8945], ["La", 0.3407, 0.2793, 0.3193], ["La", 0.7029, 0.2513, 0.2656], ["O", 0.9025, 0.8525, 0.4737], ["B", 0.7481, 0.4522, 0.5103], ["O", 0.1038, 0.8466, 0.4912], ["O", 0.7064, 0.217, 0.8497], ["O", 0.8222, 0.3598, 0.1151], ["O", 0.7472, 0.4607, 0.9517], ["O", 0.5397, 0.6592, 0.5017], ["O", 0.6249, 0.3457, 0.0675], ["La", 0.5151, 0.5371, 0.0216], ["La", 0.505, 0.2648, 0.8853], ["La", 0.7544, 0.3869, 0.7563], ["B", 0.9983, 0.869, 0.54], ["O", 0.7828, 0.5877, 0.1594], ["O", 0.3658, 0.6711, 0.7038], ["O", 0.4892, 0.2362, 0.6838], ["La", 0.8417, 0.8636, 0.7958], ["O", 0.5147, 0.9604, 0.5939], ["La", 0.2069, 0.4973, 0.1436], ["La", 0.2208, 0.0024, 0.3904], ["O", 0.9021, 0.813, 0.2123], ["O", 0.9028, 0.2776, 0.3174], ["O", 0.6989, 0.4479, 0.4004], ["O", 0.5461, 0.4613, 0.8231], ["O", 0.7584, 0.1969, 0.6548], ["O", 0.1909, 0.4305, 0.7186], ["O", 0.7182, 0.0341, 0.7733], ["La", 0.2728, 0.0384, 0.914], ["B", 0.7327, 0.3884, 0.0441], ["O", 0.0894, 0.341, 0.5078], ["O", 0.1567, 0.8295, 0.2027], ["O", 0.7187, 0.894, 0.98], ["B", 0.1228, 0.4052, 0.4135], ["O", 0.023, 0.0767, 0.3806], ["O", 0.2297, 0.196, 0.8002], ["La", 0.8891, 0.474, 0.2885], ["O", 0.1289, 0.6523, 0.678], ["B", 0.7286, 0.1446, 0.7572], ["La", 0.2995, 0.2837, 0.6296], ["O", 0.373, 0.9544, 0.7469], ["La", 0.5759, 0.1412, 0.5366], ["O", 0.6729, 0.0764, 0.1875], ["O", 0.9401, 0.0076, 0.9022], ["O", 0.1072, 0.5029, 0.9618], ["La", 0.7605, 0.0835, 0.0019], ["O", 0.9067, 0.6069, 0.4447], ["O", 0.4089, 0.9192, 0.0288], ["La", 0.8299, 0.977, 0.3128], ["O", 0.952, 0.1994, 0.9413], ["La", 0.7535, 0.7122, 0.496], ["O", 0.5596, 0.7009, 0.9146], ["O", 0.3684, 0.2083, 0.0419], ["O", 0.1427, 0.3614, 0.3055], ["O", 0.3234, 0.6186, 0.0301], ["O", 0.1932, 0.3061, 0.0732], ["La", 0.5471, 0.9016, 0.8784], ["La", 0.9212, 0.2026, 0.4984], ["La", 0.0517, 0.183, 0.1985], ["La", 0.7116, 0.757, 0.1403], ["O", 0.717, 0.758, 0.6873], ["B", 0.998, 0.0966, 0.9462], ["O", 0.549, 0.0824, 0.9614], ["O", 0.7084, 0.5195, 0.5983], ["O", 0.6786, 0.8305, 0.343], ["O", 0.915, 0.0458, 0.1461], ["La", 0.096, 0.3255, 0.8742], ["La", 0.5613, 0.6285, 0.7205], ["O", 0.9195, 0.7454, 0.9391], ["La", 0.0247, 0.8804, 0.0542], ["O", 0.3394, 0.3867, 0.9572]]}, "notes_on_the_results": {"known_limit": "Against 12 measured cases on GaN and SiC, ten of this method's conduction edges were within about 0.8 eV, as often high as low. MgO's was about 3 eV too low, and that of an oxide of Al and Ti 1.5 eV too high. So a change in the barrier for electrons between insulators was no better than predicting none. "}, "run_times": ["r²SCAN and HSE06 on the channel's crystal in our DFT code (8 atoms): 8 s on 16 vCPUs (Intel Xeon).", "melt, quench and vibrations of the glass with PET-MAD, 6 runs (100 atoms): 1,336 to 2,156 s each on 4 vCPUs (AMD EPYC).", "r²SCAN relaxation of the glass in our DFT code, 6 runs (100 atoms): 276 to 1,097 s each on 16 vCPUs (AMD EPYC, Intel Xeon).", "levels of the glass in our DFT code, once with HSE06 and twice with dielectric-dependent PBE0, 6 runs (100 atoms): 235 to 538 s each on 16 vCPUs (AMD EPYC, Intel Xeon).", "melt and quench of the insulator on the channel with PET-MAD, 10 runs (270 atoms): 1,146 to 1,769 s each on 16 vCPUs (AMD EPYC).", "r²SCAN relaxation of the stack in our DFT code, 10 runs (366 atoms): 271 to 1,052 s each on 16 vCPUs (AMD EPYC, Intel Xeon)."]}